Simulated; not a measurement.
{"formula": "Ca2Pd5Sn3", "space_group": "Cmc2_1", "property": "Mössbauer parameters", "of": {"nucleus": "119Sn"}, "method": {"name": "r²SCAN", "program": "dft", "known_error": "In our tests its isomer shifts missed 27 measured ones by 0.12 mm/s on average, and its splittings were typically a quarter off, and too large for tin(II)."}, "notes": ["The parameters are for atoms at rest. Velocities are for the γ ray of 23.87 keV. The splitting has the sign of eQVzz, for the excited level's tabulated quadrupole moment Q of −132 mb (Stone, IAEA, INDC(NDS)-0833, 2021). A site's number counts its element's sites in the structure's order.", "The isomer shift is against CaSnO₃ or SnO₂, from the density at the nucleus by a straight line that is fitted to the measured shifts of 27 sites. How well it ranks similar crystals hasn't been tested.", "Spin–orbit coupling is left out, which can move the gradients at and beside Sn. In our tests it moved some heavy elements' by next to nothing, and Bi's in Bi₂Se₃ by over half.", "Where the asymmetry is near 1, the signs and Vzz's axis say little."], "structure": {"cell": {"a": 4.474, "b": 24.993, "c": 7.164}, "sites": [["Ca", "4a", 0, 0.019, 0], ["Ca", "4a", 0, 0.3215, 0.1102], ["Pd", "4a", 0, 0.0993, 0.613], ["Pd", "4a", 0, 0.1995, 0.9295], ["Pd", "4a", 0, 0.2212, 0.3458], ["Pd", "4a", 0, 0.3789, 0.5034], ["Pd", "4a", 0, 0.444, 0.8359], ["Sn", "4a", 0, 0.1197, 0.2423], ["Sn", "4a", 0, 0.2781, 0.6483], ["Sn", "4a", 0, 0.4505, 0.2141]], "relaxed_in": "r²SCAN", "starting_structure": "a calculated one from the Alexandria database"}, "values": {"sites": {"Sn1": {"isomer_shift_mm_per_s": 1.79, "quadrupole_splitting_mm_per_s": 0.74, "Vzz_1e21_V_per_m2": -8.88, "asymmetry": 0.15, "Vzz_axis": "at 38° to its shortest bond (to Pd)"}, "Sn2": {"isomer_shift_mm_per_s": 1.67, "quadrupole_splitting_mm_per_s": -0.84, "Vzz_1e21_V_per_m2": 9.14, "asymmetry": 0.85, "Vzz_axis": "at 47° to its shortest bond (to Pd)"}, "Sn3": {"isomer_shift_mm_per_s": 1.81, "quadrupole_splitting_mm_per_s": -0.43, "Vzz_1e21_V_per_m2": 5.16, "asymmetry": 0.21, "Vzz_axis": "towards a neighbouring Pd"}}, "mean_isomer_shift_mm_per_s": 1.76}, "ground_state": {"method": "r²SCAN", "program": "dft", "energy_above_hull_meV_per_atom": 50, "magnetic_order": "none"}, "notes_on_the_results": {"notes": ["By Löwdin's projections, Sn1's valence shell holds 1.42 s and 2.81 p electrons, of which the p orbital along the axis of Vzz holds 1.03 electrons, and the two across it 0.89 each on average; Sn2's valence shell holds 1.37 s and 2.82 p electrons, of which the p orbital along the axis of Vzz holds 0.87 electrons, and the two across it 0.98 each on average; Sn3's valence shell holds 1.39 s and 2.99 p electrons, of which the p orbital along the axis of Vzz holds 0.95 electrons, and the two across it 1.02 each on average. These counts move charge from anions to cations, so they compare only between sites with like neighbours, and to about 0.03 electron. In our tests an imbalance of under 0.2 electron followed the gradient poorly. In a few test crystals an s electron was worth about +3.6 mm/s of shift, and a p electron −0.4."]}, "run_times": {"this_property": ["r²SCAN single point with electric field gradients, 2 runs (20 atoms): 50 s (288 k-points) and 1.8 min (480 k-points) on 16 vCPUs (Intel Xeon).", "r²SCAN single point (20 atoms, 288 k-points): 1.8 min on 16 vCPUs (Intel Xeon).", "Together these used 71 vCPU-minutes."]}}